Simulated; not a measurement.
{"formula": "MnRuRhSi", "space_group": "F-43m", "property": "Mössbauer parameters", "of": {"nucleus": "99Ru"}, "method": {"name": "r²SCAN", "program": "dft", "known_error": "In our tests its isomer shifts missed 11 measured ones by 0.06 mm/s on average, of a range of 1.9."}, "notes": ["The parameters are for atoms at rest. Velocities are for the γ ray of 89.4 keV. The coupling is eQVzz, for the excited level's tabulated quadrupole moment Q of +231 mb (Stone, IAEA, INDC(NDS)-0833, 2021).", "The hyperfine field rests on the calculated magnetic order, leaves out its orbital and dipolar parts, which can be as large, and isn't given as a value. In our tests on two oxides, with parallel spins, it was 0.9 and 2.9 times the measured one.", "The isomer shift is against Ru metal, from the density at the nucleus by a straight line that is fitted to the measured shifts of 11 sites. Four of those are complex ions, which we calculated in salts of our own choice. We haven't compared this nucleus's calculated couplings with measured ones.", "The gradients are those of the magnetic state, whose order, uneven filling of the orbitals or slight distortion can give a site a gradient or an asymmetry that the structure's symmetry forbids.", "A range runs over a site's atoms, which the magnetic state makes differ.", "The remaining notes are on the crystal's structure and ground state.", "r²SCAN can give a metal moments that are too large, or that the real one lacks, and can choose the wrong order."], "caution": "The crystal's structure or ground state is in some doubt; see the notes after the results.", "values": {"sites": {"Ru": {"isomer_shift_mm_per_s": {"from": -0.47, "to": -0.43}, "quadrupole_coupling_mm_per_s": {"from": -0.04, "to": 0.18}, "Vzz_1e21_V_per_m2": {"from": -0.5, "to": 2.28}, "asymmetry": 0, "Vzz_axis": "along ⟨111⟩ (along its bonds to Mn and Si)", "contact_hyperfine_field_T": null}}}, "structure": {"cell": {"a": 5.918}, "sites": [["Mn", "4a", 0, 0, 0], ["Ru", "4c", 0.25, 0.25, 0.25], ["Rh", "4d", 0.75, 0.75, 0.75], ["Si", "4b", 0.5, 0.5, 0.5]], "relaxed_in": "r²SCAN", "starting_structure": "a calculated one from the Alexandria database"}, "ground_state": {"method": "r²SCAN", "program": "dft", "energy_above_hull_meV_per_atom": 15, "magnetic_order": "antiferromagnetic"}, "notes_on_the_results": {"notes": ["At Ru the calculation gives a contact hyperfine field of size 6.3 to 22.5 T.", "By Löwdin's projections, Ru's d orbitals hold 7.60 electrons, and dxy + dx²−y² − (dxz + dyz)/2 − dz² is +0.05, with z along the axis of Vzz. These counts move charge from anions to cations, so they compare only between sites with like neighbours, and to about 0.03 electron. A positive imbalance makes Vzz more positive, but uneven p orbitals, which aren't counted, often outweigh it.", "The structure's symmetry would allow no gradient at Ru, but the magnetic order, or a distortion too slight to be shown, breaks that symmetry.", "The remaining notes are on the crystal's structure and ground state.", "In its magnetic order, a distortion strains the crystal by up to 0.3% and shifts atoms by up to 0.04 Å, which is averaged out in the structure that is given."]}, "run_times": {"this_property": ["r²SCAN single point with electric field gradients, 2 runs (16 atoms, spin-polarised): 21 s (432 k-points) and 47 s (1,024 k-points) on 16 vCPUs (AMD EPYC).", "r²SCAN single point (16 atoms, 1,024 k-points, spin-polarised): 60 s on 16 vCPUs (AMD EPYC).", "Together these used 34 vCPU-minutes."]}}